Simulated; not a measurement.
{"formula": "Zr2Ru3In", "space_group": "P4/mmm", "property": "optical response and colour of a metal", "method": {"name": "r²SCAN", "program": "dft", "known_error": "In our tests on 21 metals, its reflectance near 633 nm missed the measured one by 4 percentage points in the median, but by 19 to 28 in copper, TiN and AuAl₂, and in an earlier test by 38 in VN."}, "notes": ["The spectrum is that of independent particles, without local fields or spin–orbit coupling. The free electrons' damping isn't calculated, but taken as 0.1 eV. The transitions between bands are smeared by 0.1 eV, and their lifetimes, which would smooth peaks and dips, are left out.", "A reflectance is a flat surface's at normal incidence, and the colour is that of its mirror reflection in daylight. They and ε are means over polarisations. The film is free-standing and has that mean ε, and the sunlight is AM1.5G. The sphere is far smaller than the wavelength, and a value for a range is a mean over photon energy.", "The lowest plasmon is taken as the first energy at which ε₁ rises through zero with an ε₂ under 2, or under 5 if that zero is sharp. The strongest peak of energy loss can lie far higher. Over 8 eV ε₁ often grazes zero, so the plasmon can be many eV wide, and another zero could have counted. Its energy hasn't been tested against measurement."], "structure": {"cell": {"a": 3.256, "c": 9.627}, "sites": [["Zr", "2g", 0, 0, 0.1719], ["Ru", "1c", 0.5, 0.5, 0], ["Ru", "2h", 0.5, 0.5, 0.3306], ["In", "1b", 0, 0, 0.5]], "relaxed_in": "r²SCAN", "starting_structure": "a calculated one from the Alexandria database"}, "values": {"unscreened_plasma_energy_of_free_electrons_eV": 4.66, "least_unscreened_plasma_energy_over_polarisations_eV": 4.54, "polarisation_of_plasmon_and_onset": "none, as they are those of the mean ε", "lowest_plasmon_eV": 12.49, "interband_onset_eV": null, "reflectance_percent": {"450 nm": 51, "550 nm": 50, "633 nm": 48, "650 nm": 48}, "permittivity_at_633_nm": {"ε1": 13, "ε2": 20}, "interband_ε2": {"0.5 eV": 23, "0.75 eV": 9.5, "1 eV": 12, "1.25 eV": 16, "1.5 eV": 18, "2 eV": 20, "3 eV": 23, "5 eV": 13}, "colour_CIELAB": {"L*": 76, "a*": 0, "b*": -1, "C*": 1}, "sunlight_absorbed_by_an_opaque_piece_percent": 48, "daylight_through_a_10_nm_film_percent": 20, "width_of_hyperbolic_range_eV": 0.0, "absorption_of_a_small_sphere_in_water_um2_per_um3": {"400 to 700 nm": 8.7, "700 to 1350 nm": 5.4}, "mean_interband_ε2_from_800_to_2500_nm": 14}, "ground_state": {"method": "r²SCAN", "program": "dft", "energy_above_hull_meV_per_atom": 31, "magnetic_order": "none"}, "notes_on_the_results": {"notes": ["The free electrons' plasma energy is 4.66 eV (4.7 across c and 4.5 along c). The mean ε₁ first rises through zero at 0.95 eV, but with an ε₂ of 14 that is too damped to count as a plasmon. The lowest zero that is sharp, or has little loss, is the plasmon at 12.49 eV.", "Up to 8 eV, the mean ε₂ of the transitions between bands has a local peak of 23 at 3.0 eV. It is already over 1 at 0.3 eV, the lowest energy that is looked at, so no onset is given. A clear window, in which it stays under 1 just above the plasmon, is looked for only where the plasmon lies under 5 eV.", "Between 0.5 and 5 eV, a small sphere of it in water absorbs with its most prominent peak at 0.90 eV, where its cross-section for each volume is 7.3 μm² per μm³ and ε is −2.6 + 12i for the polarisation that absorbs most. By 5 eV that cross-section has risen further, to 39. The sphere's plasmon needs ε₁ near −3.5 and a small ε₂.", "From 4.86 eV to 5.06 eV, ε₁ is negative for one polarisation and positive for another, and that is the widest of several such stretches. But to count as hyperbolic it has to be larger in size than ε₂ in both, and no such range is 0.05 eV wide. Within that stretch it comes nearest at 4.96 eV, where ε is −2.8 + 13i across c and 0.91 + 13i along c."]}, "run_times": {"this_property": ["r²SCAN single point with independent-particle optics (6 atoms, 588 k-points, 147-point k-mesh for the optics, 99 bands, k·p interpolation between the k-points): 44 s on 4 vCPUs (AMD EPYC)."]}}